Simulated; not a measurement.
{"formula": "C17H14Cu2I2NP", "space_group": "P-1", "property": "band gap under pressure", "method": {"name": "r²SCAN+rVV10, from cells of slightly less and more volume with the shape and atoms relaxed, at 0 K", "program": "dft", "known_error": "In our tests of r²SCAN on nine mostly stiff crystals without moments, the gap's dE/d ln V was on average 1.0 eV from the measured one and its dE/dP 7 meV per GPa, though a soft crystal's error per GPa can be many times that."}, "notes": ["Its molecules, chains or layers are only weakly bound to one another, so the modulus, and any slope per GPa, is rough.", "The slopes leave out spin–orbit coupling, which can change them.", "The remaining notes are on the crystal's structure and ground state.", "r²SCAN binds monovalent Cu in halides too weakly against divalent Cu and the metal, by 0.3 to 0.5 eV for each Cu atom in our tests against measurement. So it makes the real CuCl, CuBr and CuI unstable, and halides with less Cu too stable.", "r²SCAN+rVV10 puts Cu's and Ag's filled d levels too high, so such a compound's gap is typically 0.6 to 1.1 eV too narrow, and can close."], "caution": "Some of these results are doubtful; see the notes after them.", "values": {"gap_slope_with_pressure_meV_per_GPa": -172, "gap_slope_with_log_volume_eV": 1.63, "least_direct_gap_slope_with_log_volume_eV": null, "hydrostatic_bulk_modulus_GPa": 9.5}, "structure": {"cell": {"a": 8.186, "b": 8.052, "c": 13.883, "alpha": 78.38, "beta": 87.62, "gamma": 89.36}, "sites": [["N", "2i", 0.1846, 0.2663, 0.3863], ["H", "2i", 0.022, 0.7263, 0.5247], ["H", "2i", 0.0096, 0.0259, 0.0903], ["H", "2i", 0.0978, 0.4314, 0.6032], ["H", "2i", 0.1247, 0.2821, 0.9534], ["H", "2i", 0.2023, 0.2733, 0.7793], ["H", "2i", 0.0814, 0.7249, 0.2585], ["H", "2i", 0.1192, 0.2089, 0.1933], ["H", "2i", 0.1899, 0.818, 0.0271], ["H", "2i", 0.2381, 0.5049, 0.0304], ["H", "2i", 0.3843, 0.4901, 0.6823], ["H", "2i", 0.3224, 0.5747, 0.2008], ["H", "2i", 0.4133, 0.0382, 0.8152], ["H", "2i", 0.428, 0.719, 0.934], ["H", "2i", 0.4802, 0.7879, 0.0752], ["Cu", "2i", 0.2476, 0.0429, 0.4596], ["Cu", "2i", 0.4421, 0.9383, 0.5942], ["C", "2i", 0.0095, 0.509, 0.3701], ["C", "2i", 0.0512, 0.3452, 0.4144], ["C", "2i", 0.1376, 0.0148, 0.1083], ["C", "2i", 0.1082, 0.5949, 0.293], ["C", "2i", 0.206, 0.3771, 0.9108], ["C", "2i", 0.2491, 0.3722, 0.8133], ["C", "2i", 0.1995, 0.1182, 0.1672], ["C", "2i", 0.2381, 0.8974, 0.0737], ["C", "2i", 0.2695, 0.5026, 0.9539], ["C", "2i", 0.2431, 0.5119, 0.2611], ["C", "2i", 0.2783, 0.3481, 0.3093], ["C", "2i", 0.3528, 0.4939, 0.7586], ["C", "2i", 0.3762, 0.6231, 0.8998], ["C", "2i", 0.3623, 0.1015, 0.1939], ["C", "2i", 0.4183, 0.6198, 0.8018], ["C", "2i", 0.4004, 0.8801, 0.1005], ["C", "2i", 0.4615, 0.9793, 0.1616], ["P", "2i", 0.4506, 0.2227, 0.2762], ["I", "2i", 0.1409, 0.024, 0.6451], ["I", "2i", 0.3911, 0.7624, 0.4512]], "relaxed_in": "r²SCAN+rVV10", "starting_structure": "a measured one from the Crystallography Open Database"}, "ground_state": {"method": "r²SCAN+rVV10", "program": "dft", "energy_above_hull_meV_per_atom": 182, "band_gap_eV": 1.73, "band_gap_with_spin_orbit_eV": 1.7, "magnetic_order": "none"}, "notes_on_the_results": {"notes": ["With 2% less and more volume (steps of 0.02 in ln V), and the shape and atoms relaxed, the pressure changes by +0.20 and −0.18 GPa, which is a bulk modulus of 9.5 GPa. Each 1% of volume changes a by 0.68%, b by −0.07% and c by 0.37%, and the angles too.", "The r²SCAN+rVV10 gap changes by −35 meV when squeezed and by +30 meV when stretched, so dE/d ln V is 1.63 eV and dE/dP is −172.0 meV per GPa.", "The least direct gap changes by −34 meV when squeezed and by +26 meV when stretched. Those make no single slope. The squeezed side alone gives a dE/d ln V of 1.70 eV and the stretched side 1.29, and neither counts as a result.", "The remaining notes are on the crystal's structure and ground state.", "The crystal's relaxation moved far from the starting structure.", "Its volume ends 6% smaller than in the measured structure from which it began. The calculation leaves out thermal and zero-point expansion."]}, "run_times": {"this_property": ["r²SCAN+rVV10 relaxation in a fixed cell, 11 runs (74 atoms, 50 k-points): from 59 s (3 steps) to 4.0 min (8 steps) on 16 vCPUs (Intel Xeon), summing to 27 min.", "r²SCAN+rVV10 single point with band energies, 3 runs (74 atoms, 12 k-points): from 22 s to 53 s (both of those: bands at 50 k-points) on 16 vCPUs, summing to 2.1 min.", "Together these used 7.9 vCPU-hours."]}}